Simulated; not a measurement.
{"formula": "Rb12O5F2", "space_group": "C2/m", "property": "refractive index and optical absorption", "method": {"name": "r²SCAN+rVV10 by independent particles, moved to HSE06's gap, without excitons, local fields, phonons or spin–orbit coupling", "program": "dft", "known_error": "In our tests on 54 crystals with direct gaps over 1.2 eV, it missed the refractive index measured below the gap by 3% on average, while Abbe numbers were about a quarter too high, and absorption near the edge was often only half the measured."}, "notes": ["The onsets share the error of HSE06's gap. In our tests on 150 semiconductors to which it gave 1 to 4 eV, HSE06 missed the measured gap by 0.3 eV on average, and was up to about 1 eV too narrow in ionic ones.", "The remaining notes are on the crystal's structure and ground state.", "The gap in r²SCAN+rVV10 is typically 20 to 30% too narrow, by our tests."], "structure": {"cell": {"a": 15.714, "b": 7.074, "c": 9.089, "beta": 106.2}, "sites": [["Rb", "4i", 0.0508, 0, 0.2984], ["Rb", "4i", 0.5002, 0, 0.7182], ["Rb", "8j", 0.1555, 0.253, 0.059], ["Rb", "8j", 0.181, 0.2625, 0.6095], ["O", "2a", 0, 0, 0], ["O", "4i", 0.3019, 0, 0.1497], ["O", "4i", 0.3207, 0, 0.6566], ["F", "4h", 0, 0.2318, 0.5]], "relaxed_in": "r²SCAN+rVV10", "starting_structure": "a calculated one from the Alexandria database"}, "values": {"refractive_index_at_long_wavelengths": 1.73, "electronic_permittivity": 2.99, "refractive_index_at_589_nm": 1.82, "refractive_index_at_589_nm_by_polarisation": {"nearly perpendicular to the bc plane": 1.79, "along b": 1.84, "at 6° from c": 1.84}, "birefringence_at_long_wavelengths": 0.039, "birefringence_at_589_nm": 0.049, "abbe_number": null, "onset_of_direct_absorption_at_1_per_μm_eV": 2.68, "onset_above_band_gap_eV": 0.53, "onset_of_direct_absorption_at_10_per_μm_eV": 3.41, "direct_absorption_at_589_nm_per_μm": 0, "efficiency_of_an_ideal_solar_cell_0.5_μm_thick_by_direct_absorption_percent": 8.8}, "ground_state": {"method": "r²SCAN+rVV10", "program": "dft", "energy_above_hull_meV_per_atom": 54, "magnetic_order": "none"}, "notes_on_the_results": {"notes": ["Every transition is moved up by 0.92 eV, which makes the least direct gap 2.23 eV, as in HSE06. The band gap in HSE06 is 2.15 eV, and without phonons nothing is absorbed between the two.", "The transition across r²SCAN+rVV10's least direct gap, at Γ, is forbidden or nearly so: its Kane energy 2|p|²/m is under 0.01 eV. The first transition at that point whose mean Kane energy is 1 eV or more lies 0.48 eV higher.", "Direct absorption that is under 1 per μm, but can still matter in a thick piece, begins at the least direct gap of 2.23 eV.", "Some polarisation reaches 1 per μm at 2.54 eV, and at 2.70 eV all of them do, a spread of 0.17 eV. The first polarisation lies nearly perpendicular to the bc plane and the last along b, 90° apart.", "Up to 9 eV, the mean ε₂, smoothed by 0.1 eV, has peaks of 1.8 at 4.0 eV, 1.5 at 4.9 eV and 2.1 at 6.4 eV.", "The mean index rises by 0.1250 from 656 to 486 nm, for an Abbe number of 6.6, which doesn't count, since the crystal absorbs at or near those wavelengths.", "Sunlight (AM1.5G) offers 11.5 mA/cm² above the band gap of 2.15 eV, of which a film 500 nm thick on a mirror, with no reflection at its front, absorbs 5.2 by direct transitions. With only the radiative loss of a perfect absorber with that gap, a film's efficiency would be 8.8%."]}, "run_times": {"this_property": ["HSE06 single point with band energies (19 atoms, 36 k-points, bands at 3 k-points): 32 s on 32 vCPUs (Intel Xeon).", "r²SCAN+rVV10 single point with independent-particle optics (19 atoms, 36 k-points, 164 bands, k·p interpolation between the k-points): 1.9 min on 4 vCPUs (Intel Xeon).", "r²SCAN+rVV10 single point with independent-particle optics (19 atoms, 36 k-points, 1 k-point for the optics, 29 empty bands): 25 s on 16 vCPUs (Intel Xeon).", "Together these used 31 vCPU-minutes."]}}